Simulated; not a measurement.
{"formula": "Cs4PaU3S12", "space_group": "Im-3m", "property": "magnetic ground state among collinear orders", "method": {"name": "r²SCAN+rVV10", "program": "dft", "known_error": "On compounds of Ce, Yb and the actinides in our tests, it told rightly whether a magnet has a net moment or is an antiferromagnet in 29 of 41, and gave moments to 30 of 43 that have no magnetic order. Its competing phases and elements may have used any of our builds. Put on one zero, their energies agreed within 0.13 meV per atom in nine of ten, but about one magnetic run in fifty ended in another state."}, "notes": ["The moments are spins alone, and a site's is that within a sphere whose radius is about 0.4 of its atom's shortest bond.", "A label such as S2 counts that element's sites, in the structure's order.", "The values with spin–orbit coupling rest on a further run, with no atom moved and the spins started along c. All the others leave it out. A small change in an actinide's spin doesn't show that the coupling matters little.", "Few compounds of Pa have been made, so a missing competing phase is likelier than usual.", "A partly filled 5f shell has several states in r²SCAN, and a calculation can end in one that is up to 0.1 eV per atom above the lowest, with another gap and another ranking of the magnetic orders.", "The moments on uranium are the spins alone, without the orbital moment, which opposes the spin and is usually as large or larger. The real moments on uranium, and their order, may be quite different, or they may vanish.", "r²SCAN puts the filled 5f levels of uranium too high and the empty ones too low, so the real gap may be much wider than r²SCAN's.", "With spin–orbit coupling a gap in r²SCAN+rVV10 is usually too narrow, so it needn't be nearer the real one than the gap without."], "caution": "Some of these results are doubtful; see the notes after them.", "structure": {"cell": {"a": 10.465}, "sites": [["Cs", "8c", 0.25, 0.25, 0.25], ["Pa", "2a", 0, 0, 0], ["U", "6b", 0, 0.5, 0.5], ["S", "12d", 0.25, 0, 0.5], ["S", "12e", 0.251, 0, 0]], "relaxed_in": "r²SCAN+rVV10", "starting_structure": "a calculated one from the Alexandria database"}, "values": {"magnetic_order": "antiferromagnetic", "kind_of_order_is_decided_in_this_method": false, "net_moment_μB_per_formula_unit": 0.0, "site_moments_μB": {"Pa": [0.04, -0.04], "U": [1.2, -1.2], "S2": [0.04, -0.04]}, "with_spin_orbit": {"sizes_of_spin_moments_μB": {"U": 1.1}}, "without_it_on_the_same_k_points": {"sizes_of_spin_moments_μB": {"U": 1.21}}, "list_of_orders_from_another_structure_or_filling": [{"order": "the ground state's order (spins opposed in all of the U–U pairs at 5.23 Å)", "energy_meV_per_magnetic_atom": -262}, {"order": "spins opposed in 2/3 of the U–U pairs at 5.23 Å", "energy_meV_per_magnetic_atom": -255}, {"order": "spins opposed in 1/3 of the U–U pairs at 5.23 Å", "energy_meV_per_magnetic_atom": -159}, {"order": "parallel spins", "energy_meV_per_magnetic_atom": 0}]}, "ground_state": {"method": "r²SCAN+rVV10", "program": "dft", "energy_above_hull_meV_per_atom": 0}, "notes_on_the_results": {"notes": ["By their coarse meshes of k-points, the list's energies can be several meV off.", "The runs in the list of orders had another structure, spin state or filling of the orbitals than the ground state, so their energies don't measure the coupling of its spins.", "Spins are opposed in all of the U–U pairs at 5.23 Å and in none at 7.40 Å. The spins form alternating (111) layers, 3.0 Å apart. The pairs that S bridges at over 140° are U–S–U at 5.23 Å (180°), all opposed.", "This is the lowest state found from five collinear starts. The list's distances and energies, per U, are from rougher runs with fewer k-points, on the structure relaxed from parallel spins. With the full k-points, and relaxed only where that promised a gain, this state lies 261 meV per U below parallel spins. Relaxing this order promised next to no gain, so its structure is the one to which the parallel start relaxed. The list leaves out the state without moments, which lies at +448. In the list, the state at 0 is a metal.", "The ground state's band edges weren't searched for again with spin–orbit coupling, so its gap with that may be too wide.", "Its orders lie further apart than couplings of spins could put them, mostly by their fillings of the 5f orbitals, so the order is in doubt."]}}